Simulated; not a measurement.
{"material": "amorphous Si₈₉B₆Ca₅ oxynitride with 68% N", "nominal_atomic_percent": {"B": 2.47, "Ca": 2.06, "N": 40.05, "O": 18.85, "Si": 36.58}, "how_its_cells_were_made": "The learned potential PET-MAD-S 1.6 cooled 6 melts of about 101 atoms (starting temperature 4000 to 4400 K) at 110 to 120 K/ps, with its pressure corrected to DFT's, to 45% of their starting temperature, and then to 300 K in a few ps. VASP, in r²SCAN+rVV10 without spin, then relaxed each glass's atoms and volume at 0 K. Springs kept the hot anions from pairing. So fast a quench leaves more disorder than a real glass has, and the composition may really crystallise or unmix.", "cell": "Number 3 of 6. One cell's values scatter about the glass's.", "atoms_in_the_cell": {"B": 2, "Ca": 2, "N": 40, "O": 19, "Si": 37}, "structure": {"method": "A learned potential's quench, last relaxed in r²SCAN+rVV10 by our DFT code.", "cubic_cell_side_angstrom": 10.69, "positions_angstrom": {"B": [[2.91, 0.14, 2.87], [4.3, 4.5, 1.83]], "Ca": [[0.77, 4.81, 1.16], [5.55, 9.41, 1.28]], "N": [[4.02, 7.78, 1.59], [3.36, 4.98, 0.86], [9.33, 0.54, 0.89], [3.35, 10.19, 5.97], [1.75, 8.75, 9.49], [10.66, 2.58, 1.5], [10.0, 8.56, 0.4], [7.59, 9.87, 9.98], [9.79, 6.11, 1.87], [5.36, 3.5, 1.53], [6.16, 3.62, 4.24], [4.09, 4.73, 8.13], [5.76, 10.52, 7.99], [9.99, 0.5, 6.29], [10.11, 9.55, 8.52], [8.15, 7.11, 4.09], [2.33, 1.48, 2.55], [1.54, 0.26, 7.84], [2.79, 6.31, 9.72], [10.35, 8.54, 3.24], [8.25, 0.91, 8.27], [2.37, 7.94, 4.28], [7.77, 9.09, 2.01], [1.57, 7.19, 1.63], [8.58, 6.17, 6.96], [3.72, 1.87, 7.55], [7.73, 8.86, 7.29], [9.16, 4.74, 4.4], [0.26, 6.94, 8.69], [3.37, 2.76, 10.42], [5.77, 1.71, 9.7], [5.74, 7.39, 7.63], [2.99, 7.38, 7.13], [0.07, 6.48, 5.11], [8.09, 1.87, 5.57], [3.69, 3.66, 5.49], [1.19, 3.72, 3.74], [0.87, 8.94, 6.02], [10.06, 1.35, 3.58], [1.5, 0.63, 0.02]], "O": [[7.73, 2.34, 2.32], [4.24, 5.06, 3.11], [10.33, 2.16, 9.59], [7.38, 5.01, 2.27], [3.66, 10.56, 9.46], [5.5, 1.17, 5.16], [1.46, 4.03, 9.18], [4.93, 5.86, 5.67], [1.86, 1.77, 5.55], [5.65, 9.23, 5.48], [8.38, 9.98, 4.45], [9.96, 3.03, 7.35], [4.32, 0.93, 1.06], [9.65, 4.67, 9.24], [1.04, 4.3, 6.08], [8.22, 6.91, 9.21], [4.17, 10.51, 3.44], [2.24, 9.78, 2.38], [5.98, 3.14, 6.82]], "Si": [[0.26, 10.09, 7.1], [8.5, 9.86, 8.42], [4.42, 6.31, 7.2], [0.16, 4.8, 4.74], [3.07, 4.53, 9.71], [9.03, 1.73, 7.02], [6.05, 9.1, 7.08], [6.7, 3.6, 2.62], [4.72, 10.48, 4.99], [4.37, 3.39, 7.08], [2.75, 1.52, 0.81], [4.6, 0.88, 8.63], [2.06, 3.35, 5.23], [10.57, 7.6, 1.76], [10.66, 3.49, 8.77], [8.64, 9.63, 0.69], [8.63, 5.75, 3.0], [3.04, 6.7, 0.71], [9.48, 6.1, 8.49], [2.06, 10.39, 9.37], [9.21, 1.71, 2.13], [8.58, 8.7, 3.44], [4.92, 2.35, 0.34], [7.46, 7.23, 7.77], [6.51, 2.43, 5.43], [2.68, 8.18, 2.58], [0.07, 8.42, 9.59], [9.14, 0.66, 4.85], [9.02, 6.26, 5.32], [10.67, 1.36, 0.23], [2.6, 0.88, 6.7], [0.62, 7.98, 4.57], [4.78, 4.63, 4.59], [0.8, 2.19, 3.0], [2.58, 8.6, 5.89], [6.89, 0.57, 9.18], [2.0, 7.28, 8.59]]}}, "density": {"method": "The volume that VASP's r²SCAN+rVV10 gave after the learned potential's quench.", "known_error": "It was 4% from the measured density (root mean square) in 45 oxide glasses and dense films.", "g_per_cm3": 2.73}, "thermal_conductivity": {"method": "Calculated by the harmonic theory of Allen and Feldman, in r²SCAN+rVV10 without spin, by our plane-wave PAW DFT code. That relaxed the cell's atoms again at its volume, to 0.003 eV/Å, and found its force constants by perturbation theory, at 500 eV and Γ. They were interpolated to 4×4×4 wavevectors, with the long-ranged forces of the Born charges. A mode's diffusivity sums its couplings to the others by the heat flux, and we gave that sum's delta function a Gaussian's standard deviation of 1.8 meV, which is four spacings of the lower half of the modes. The modes have Bose–Einstein statistics, and the structure is frozen at every temperature. Anharmonicity, the long free paths of sound waves, any electrons' heat and a film's interfaces are left out.", "known_error": "It usually reads low, and it failed its check on films. For about 55 bulk oxide glasses at room temperature, it gave a median 0.8 of the measured value, and 0.65 to 1.1 for eight in ten. About a quarter of those were measured as diffusivities, which we multiplied by our own heat capacities. For 19 oxide and nitride films the median was 0.8 too, but that range was 0.5 to 1.6, and it predicted the changes between one laboratory's films no better than assuming none. In–Zn and In–Ga–Zn oxides read 0.45 to 0.75, and no oxide of Hf or Zr could be checked. Other temperatures are nearly unchecked, and the cold values can be much lower still, as Si₃N₄'s was at 100 K.", "cautions": ["Some of these results are doubtful; see the notes after them."], "at_300_k_w_per_m_k": 1.13, "along_x_y_and_z_at_300_k_w_per_m_k": [1.13, 1.14, 1.13], "by_temperature_w_per_m_k": {"100 K": 0.435, "150 K": 0.685, "200 K": 0.877, "250 K": 1.02, "300 K": 1.13, "400 K": 1.29, "500 K": 1.38, "600 K": 1.44}, "notes_on_the_results": {"cautions": ["In this cell, halving or doubling the Gaussian changes the value at 100 K by 11%."]}}, "dielectric_response": {"method": "Perturbation theory in r²SCAN+rVV10 by our DFT code, on a shifted 2×2×2 mesh, with the ions' part from the harmonic modes at Γ. One soft mode can dominate that part in a cell.", "known_error": "These weren't themselves checked against measurements. In 356 oxide cells both constants were a median 2% above those of a method in VASP, whose static constant erred by about 25% against measured oxides. That one was 1.6 to 1.8 times too high for five of nine films with much La or Zr, and only 0.4 to 0.6 of the four highest measured constants, those of Nb₂O₅, SrTa₂O₆, LaLuO₃ and a bismuth borate.", "electronic_dielectric_constant": 3.3, "static_dielectric_constant": 7.45, "mean_born_charges_e": {"B": 2.22, "Ca": 2.42, "N": -2.25, "O": -1.86, "Si": 3.14}}, "run_times": ["r²SCAN+rVV10 relaxation, perturbation theory with a field and Allen–Feldman sums in our DFT code (100 atoms): 361 s on 16 vCPUs (AMD EPYC)."]}